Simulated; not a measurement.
{"kind": "the pinning of a ferroelectric domain wall by a point defect", "material": "HfO₂", "phase": "the polar orthorhombic phase (Pca2₁), with its long axis a, its polar and spacer layers of oxygen stacked along b, and its polar axis c. Its non-polar parent is taken as the cubic fluorite", "condition": "a bulk crystal strained across its polar axis, by +1% in both directions, with c relaxed, as in a film", "wall": "180° wall on (010), with the tetragonal pattern kept and the polar layers in register", "domains": "B is A under the operation (−a,b,−c) about a cation's site of the cubic fluorite. The tetragonal pattern is the oxygen columns' alternating shift along a.", "route": "As the wall moves, each oxygen stays within its own tetrahedron of cations.", "defect": "Y in place of Hf, with a charge of −1", "site": "at (0, 0, 0) of the non-polar parent's cell", "method": "Plane-wave PAW DFT at 0 K, with no applied field and no zero-point energy, in our DFT code, whose builds are named with the runs below. The main method is r²SCAN+rVV10, on whose forces the structures were relaxed. The periodic cell has 216 sites and two walls, and is 46 Å long. Its vectors are held at the clean cell's, midway through a step. The defect repeats every 7.3 Å along the wall, one to 53 Å², and every energy is for that area. A uniform background balances its charge, with no correction. Its images make a charged sheet, whose field can attract a wall that is more polarisable than a domain. One wall was put at 4 places, 5.1 Å apart. At each, the defect began on its own site, wherever the switching had carried that, and its diffusion wasn't searched. Deep in a domain the defect lies 14.0 Å or more from either wall. Each time DFT relaxed it, the learned potential PET-MAD then relaxed 11 shaken copies, and DFT tried the lowest other forms that it found, and those from the wall's other places, if any. PET-MAD also relaxed up to 10 starts each time with one nearby oxygen moved by about 1 Å. DFT tried up to three low forms from those, and any like forms from the other places, short of a hop, which lowered none of the structures. A wall's stated distance leaves out any slide or lean of under a fifth of a step. At its lowest place, the host's moves and any empty site count from a clean cell whose wall lies only about there, which can shift them by 0.1 Å or more. A climbing elastic band joins each place to the next. It began on the clean wall's path, and on another too where PET-MAD found a lower one from other orders of the moving rows. The values in r²SCAN, PBEsol, LDA and HSE06 are single points on the main method's structures, stretched to each one's own lattice, which tend to agree better than separate relaxations would. At this wall the LDA can favour the form halfway through a step, where it usually has no point. So its barriers, which count from a band's ends, can lie far under its highest climbs, as they did by 21 to 69% in three alloys that are rich in Zr. Our DFT code's energies are on a shifted 2×2×1 k-mesh, at a cutoff of 540 eV (510 in HSE06). Its search for lower electronic states was on for each of those points, which were closed shells, without spin.", "numerical_checks": "For 55 cases in AlN, GaN and ZnO, a cell of 1.5 or 2 times the area, with longer columns, changed 54 bindings by 0.012 eV on average (7% of their mean size, and 0.15 eV at most, though some under 0.04 eV rose by half or more), and one by 0.22 eV, or 46% (GaN's N vacancy with a charge of +3, which took another form in the wider cell). But the barrier through the defect, less the clean wall's, fell in 46 of the 47 that have one, on average by about 100% of its mean size, and in nine enough to change its sign. For three defects in PbTiO₃, at 2.25 times the area, those two changes were 27% and 87%. For six at HfO₂'s Pbca wall, at twice the area, they were 7% and 104%, and for a charged vacancy the second changed sign. At another of HfO₂'s (010) walls three bindings fell by 8 to 38%, most for a charged vacancy that had held the wall partway through a step. So barriers, and such bindings, hold only for the cell that is named. Other walls of fluorites, and the niobates, hadn't been compared so. In 16 cases VASP's bindings on the same structures differed by 4% on average. Three times as many shaken copies changed none of 15 defects in AlN, HfO₂ and PbTiO₃ by over 1 meV, but shakes can miss a lower form altogether. Only fluorites can have had such starts, and the method says if they did. ", "series": ["The 180° wall on (010), with the tetragonal pattern kept and the polar layers in register, moving so that each oxygen stays within its own tetrahedron of cations, in HfO₂, a bulk crystal strained across its polar axis, by +1% in both directions, with c relaxed, as in a film, with a defect at (0, 0, 0) of the non-polar parent's cell, in a supercell of 216 sites, changing the defect", "The 180° wall on (010), with the tetragonal pattern kept and the polar layers in register, moving so that each oxygen stays within its own tetrahedron of cations, in HfO₂, with Y in place of Hf, with a charge of −1, at (0, 0, 0) of the non-polar parent's cell, changing the biaxial strain"], "lab_check": "No measured wall energy, barrier or binding energy was found for HfO₂ or ZrO₂, so these values are unchecked. Of the first twelve 180° walls calculated in Hf₀.₅Zr₀.₅O₂, the main method's lowest is the one that is locally Pbca, which is the one that has been imaged (PMC8814215). That is a weak test, since earlier calculations agree. A preprint's line scans find more La at two of HfO₂'s walls than in the domains (arXiv:2603.15041), and our mark, set beforehand, was that La paired with a vacancy binds by over 0.05 eV at more than half of the walls. It does so at four of the six that were calculated, one of them by only 0.07 eV, and the other two give no binding, since the vacancy hops. That too is weak, as it tests only a sign, and our rule for telling a hop was settled after those runs.", "frame": "The wall lies in the xy plane, with the domain A above it and B below, and a step moves it upwards, so that B grows. From the non-polar parent, A's cations are shifted against its anions towards +x, and B's towards −x, and at a 90° wall both towards +z as well. A row is a line of atoms along x.", "meanings": "The binding energy is how far the lowest of the wall's places lies below the defect deep in the domain that it prefers. It's about zero or negative for a defect that repels the wall. The highest climb is the largest rise from any place to a later one as the wall passes, where steps beyond those calculated are taken to have the clean barrier.", "binding_energy_eV": {"r²SCAN+rVV10": 0.017, "r²SCAN": 0.015, "PBEsol": 0.018, "LDA": 0.023, "HSE06": 0.028}, "energy_deep_in_B_less_that_deep_in_A_eV": {"r²SCAN+rVV10": 0.0, "r²SCAN": 0.0, "PBEsol": 0.0, "LDA": 0.0, "HSE06": 0.0}, "clean_wall's_barrier_eV": {"r²SCAN+rVV10": 0.315, "r²SCAN": 0.33, "PBEsol": 0.288, "LDA": 0.255, "HSE06": 0.318}, "barrier_of_the_step_through_the_defect_upwards_and_downwards_eV": {"r²SCAN+rVV10": [0.145, 0.205], "r²SCAN": [0.224, 0.195], "PBEsol": [0.157, 0.17], "LDA": [0.022, 0.162], "HSE06": [0.235, 0.163]}, "highest_climb_to_pass_the_defect_upwards_and_downwards_eV": {"r²SCAN+rVV10": [0.42, 0.437], "r²SCAN": [0.399, 0.414], "PBEsol": [0.392, 0.41], "LDA": [0.41, 0.433], "HSE06": [0.373, 0.401]}, "agreement": "The methods agree on the sign of the defect's binding energy to the wall, and span 46% of the largest value. The methods agree on the sign of the barrier of the step through the defect, as the mean of its two directions, less the clean wall's, and span 27% of the largest value. The methods agree on the sign of the highest climb to pass the defect, in the harder direction, less the clean wall's barrier, and span 53% of the largest value.", "as_the_wall_passes": {"states": ["defect deep in A", "wall 8.9 Å below the defect", "top of band 1", "wall 3.8 Å below the defect", "top of band 2", "wall 1.3 Å above the defect", "top of band 3", "wall 6.3 Å above the defect", "defect deep in B"], "energies_eV": {"r²SCAN+rVV10": [0.0, 0.009, 0.42, 0.086, 0.231, 0.026, 0.332, -0.017, 0.0], "r²SCAN": [0.0, 0.008, 0.399, 0.006, 0.23, 0.034, 0.335, -0.015, 0.0], "PBEsol": [0.0, 0.007, 0.392, 0.042, 0.199, 0.028, 0.308, -0.018, 0.0], "LDA": [0.0, 0.008, 0.41, 0.148, 0.17, 0.008, 0.283, -0.023, 0.0], "HSE06": [0.0, 0.006, 0.373, -0.028, 0.207, 0.044, 0.329, -0.015, 0.0]}}, "in_r²SCAN+rVV10": {"clean_wall_energy_mJ_per_m2": 370, "single_domain": {"lattice_Å": {"a": 5.284, "b": 5.068, "c": 5.013}, "tensile_stress_GPa": {"a": 4.7, "b": 4.8, "c": 0.0}, "change_of_polarisation_as_the_wall_passes_by_Berry_phases_µC_per_cm2": 101.3}, "deep_in_A": {"Y in place of Hf": {"distances_to_the_nearest_counter_ions_Å": [2.17, 2.23, 2.28, 2.28, 2.31, 2.34, 2.35, 3.17], "Bader_charge": 2.25}, "furthest_move_of_a_host_atom": "O, by 0.18 Å"}, "deep_in_B": {"Y in place of Hf": {"distances_to_the_nearest_counter_ions_Å": [2.17, 2.23, 2.28, 2.28, 2.3, 2.34, 2.35, 3.18], "Bader_charge": 2.25}, "furthest_move_of_a_host_atom": "O, by 0.18 Å"}, "at_the_lowest_of_the_wall's_places": {"Y in place of Hf": {"distances_to_the_nearest_counter_ions_Å": [2.16, 2.24, 2.27, 2.28, 2.29, 2.36, 2.36, 3.14], "Bader_charge": 2.25}, "furthest_move_of_a_host_atom": "O, by 0.18 Å"}}, "from_the_last_filled_level_to_the_first_empty_one_on_the_k-mesh_deep_in_A_deep_in_B_and_at_the_lowest_place_eV": {"about": "The charged sheet bends the bands across this cell, which can narrow these by 1 eV or more, and in a squat cell its images can widen them. So they're neither the crystal's gap nor a lone defect's level.", "r²SCAN+rVV10": [4.76, 4.77, 4.52], "HSE06": [5.83, 5.84, 5.62], "with_the_walls_and_no_defect": {"r²SCAN+rVV10": 4.83, "HSE06": 5.97}}, "structure_in_r²SCAN+rVV10": {"about": "The atoms within 3.9 Å of the defect at the lowest of the wall's places, in Å from it.", "atoms": ["Y 0.000 0.000 0.000", "O -0.772 0.846 -1.836", "O 1.296 1.423 1.138", "O 1.941 -0.624 -0.995", "O -0.774 -1.894 -1.016", "O -1.302 -1.159 1.489", "O -1.296 1.613 1.136", "O 1.297 -1.340 1.452", "O 1.749 2.017 -1.655", "O -3.198 -0.579 -0.971", "Hf 2.510 -2.347 0.035", "Hf -2.525 -2.350 0.047", "Hf 2.500 0.282 2.402", "Hf -2.516 0.287 2.396", "Hf -0.001 2.635 2.415", "Hf -0.018 -2.666 2.386", "O -0.650 3.416 -0.938", "Hf 2.491 0.294 -2.679", "Hf -2.548 0.302 -2.688", "Hf -0.039 2.579 -2.690", "O -0.824 0.909 3.524", "Hf -0.031 -2.693 -2.675", "Hf 2.488 2.934 0.047", "Hf -2.503 2.936 0.035"]}, "run_times": ["r²SCAN+rVV10 relaxation of the unit cell in our DFT code, with starts or steps proposed by the learned potential PET-MAD, and its Berry phases, 2 runs (12 atoms): 72 to 73 s each on 8 vCPUs (AMD EPYC).", "r²SCAN+rVV10 relaxations and elastic bands of a clean wall in our DFT code, with starts or steps proposed by the learned potential PET-MAD and a rough term for long-range fields (108 atoms): 2,354 s on 16 vCPUs (AMD EPYC).", "r²SCAN+rVV10 single points in our DFT code, with a search for lower electronic states, 3 runs (108 to 216 atoms): 1,049 to 4,318 s each on 16 vCPUs (AMD EPYC, Intel Xeon).", "r²SCAN+rVV10 relaxations and elastic bands of the clean wall in the defect's cell, in our DFT code, with starts or steps proposed by the learned potential PET-MAD (216 atoms): 4,756 s on 32 vCPUs (AMD EPYC).", "r²SCAN+rVV10 relaxations of the defect with the wall at one place, in our DFT code, with starts or steps proposed by the learned potential PET-MAD, 6 runs (216 atoms): 346 to 893 s each on 16 vCPUs (AMD EPYC, Intel Xeon).", "r²SCAN+rVV10 relaxations in our DFT code, where the defect's forms at the wall's places differed, from each other's: 16 s on 16 vCPUs (Intel Xeon).", "a search by the learned potential PET-MAD for forms of the defect with one anion moved far, and r²SCAN+rVV10 relaxations in our DFT code of any low ones, 6 runs: 132 to 196 s each on 16 vCPUs (AMD EPYC, Intel Xeon).", "r²SCAN+rVV10 elastic bands of one step of the wall, in our DFT code, with starts or steps proposed by the learned potential PET-MAD, 3 runs (216 atoms): 3,595 to 4,805 s each on 16 vCPUs (Intel Xeon).", "r²SCAN relaxation of the unit cell in our DFT code, with starts or steps proposed by the learned potential PET-MAD, and its Berry phases, 2 runs (12 atoms): 61 to 86 s each on 8 vCPUs (AMD EPYC).", "r²SCAN single points in our DFT code, with a search for lower electronic states, 2 runs (216 atoms): 2,198 to 5,099 s each on 16 vCPUs (AMD EPYC 9755, Intel Xeon).", "PBEsol relaxation of the unit cell in our DFT code, with starts or steps proposed by the learned potential PET-MAD, and its Berry phases, 2 runs (12 atoms): 63 to 69 s each on 8 vCPUs (AMD EPYC).", "PBEsol single points in our DFT code, with a search for lower electronic states, 2 runs (216 atoms): 446 to 666 s each on 16 vCPUs (AMD EPYC).", "LDA relaxation of the unit cell in our DFT code, with starts or steps proposed by the learned potential PET-MAD, and its Berry phases, 2 runs (12 atoms): 55 to 124 s each on 8 vCPUs (AMD EPYC).", "LDA single points in our DFT code, with a search for lower electronic states, 2 runs (216 atoms): 592 to 1,678 s each on 16 vCPUs (Intel Xeon).", "HSE06 relaxation of the unit cell in our DFT code, with starts or steps proposed by the learned potential PET-MAD, 2 runs (12 atoms): 63 to 126 s each on 8 vCPUs (AMD EPYC).", "HSE06 single points in our DFT code, with a search for lower electronic states, 2 runs (216 atoms): 176 to 313 s each on one H100."]}